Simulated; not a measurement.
{"material": "Al₀.₉₃₇₅Ga₀.₀₆₂₅N/In₀.₀₆₂₅Ga₀.₉₃₇₅N on GaN(0001)", "family": "junctions of wurtzite nitrides and oxides", "design": {"substrate": "GaN", "face": "0001", "first": "Al0.9375Ga0.0625N", "second": "In0.0625Ga0.9375N"}, "junction": "Al₀.₉₃₇₅Ga₀.₀₆₂₅N/In₀.₀₆₂₅Ga₀.₉₃₇₅N on GaN(0001)", "substrate": "GaN", "face": "0001", "method": "VASP. Each layer is strained to the substrate's lattice and relaxed in r²SCAN+rVV10. Its band edges are HSE06's, plus the shift that spin–orbit coupling gives the valence edge in r²SCAN. A superlattice of the two, relaxed in r²SCAN, lines them up. An alloy's conduction edge is the centre of its lowest unfolded valley.", "check_against_measurements": {"summary": "Against ten measured wurtzite junctions, all with GaN or ZnO as one side, changes in the barrier for holes were worse than predicting none. That comes from ScAlN on GaN, which missed a second-hand value (Jin et al., 2020, as quoted by Lonergan et al., 2026) by 0.79 eV. Our DFT code gives the same barrier within 0.01, and the cause is unchecked. Scandium was left out of these rules after that was seen. The other nine missed by 0.07 on average, where their measured barriers average only 0.11 and none is over 0.25, so they miss the bar too. Of four barriers for electrons, two came out at about half the measured value, and one at over twice it. Larger barriers are unchecked, and the gaps weren't scored.", "properties": {"barrier for electrons": {"bar": "missed, with only four measured junctions against the six needed, which were 0.18 eV off on barriers that average 0.33", "least_change_taken_as_resolved": "0.35 eV"}, "barrier for holes": {"bar": "missed, with an error in a change of 0.25 eV, or 0.09 without one junction with scandium, where predicting no change has 0.17 and the bar is half of that", "least_change_taken_as_resolved": "0.35 eV"}}, "failed": {"barrier for holes, counting one junction with scandium, which was then left out of the family": "an error in a change of 0.25 eV, against a bar of 0.09 and 0.17 for predicting no change"}}, "limits": "The atoms are at rest and the interfaces abrupt. Each layer is taken as coherent and uniform, whether or not it could be grown so. This method's gaps are mostly too small, by up to about 0.3 eV in cubic III–V compounds, 0.5 in cubic II–VI ones and 0.9 in ZnO, so it can close a narrow gap that is really open. On this polar face the layers' polarisation gives them fields. The barriers are the steps at the interfaces, without those. An alloy's small cell can split its top valence bands without any strain, which lifts its valence edge. The small cell also mixes the valleys, so the conduction edge can lie 0.3 eV above the cell's lowest level, and is then uncertain by about 0.1. The line-up is the mean over two cuts of the alloy's cell, of which the first is shown.", "definition": "A barrier is the step in energy that a carrier meets in passing from the first layer into the second, as the mean of the superlattice's two interfaces. For electrons it is the second layer's conduction edge less the first's, and for holes the first layer's valence edge less the second's.", "barriers_eV": {"HSE06": {"electrons": -1.415, "holes": -0.551}, "HSE06 with spin–orbit coupling": {"electrons": -1.415, "holes": -0.553}}, "alignment_as_calculated": "of type I, with both carriers in the second layer", "fields_along_0001_in_the_superlattices_layers_MV_per_cm": [6.5, -5.7], "first_layer": {"material": "Al0.9375Ga0.0625N", "cell": "one special quasirandom structure of 32 atoms", "unstrained_a_by_Vegards_law_A": 3.107, "mean_strain_in_plane_percent": 2.41, "strain_along_growth_axis_percent": -1.36, "mean_tensile_stress_in_plane_GPa": 10.8, "mean_bond_lengths_A": {"Al–N": 1.912, "Ga–N": 1.963}, "band_gap_eV": {"HSE06": 4.93, "HSE06 with spin–orbit coupling": 4.93}, "HSE06_valleys_above_conduction_edge_eV": {"Γ": [0.0], "U": [1.12, 1.12, 1.12], "K": [1.41], "M": [1.65, 1.65, 1.65]}, "r2SCAN_splitting_of_top_two_valence_bands_by_strain_and_the_cells_low_symmetry_eV": 0.452, "structure_before_relaxing": {"cell_A": [[6.364, 0.0, 0.0], [-3.182, 5.511, 0.0], [0.0, 0.0, 9.824]], "symbols": ["Al", "N", "Al", "N", "Al", "N", "Al", "N", "Al", "N", "Al", "N", "Al", "N", "Al", "N", "Al", "N", "Al", "N", "Al", "N", "Al", "N", "Al", "N", "Al", "N", "Al", "N", "Ga", "N"], "positions_A": [[0.0, 1.837, 1.228], [0.0, 1.837, 3.07], [1.591, 0.919, 3.684], [1.591, 0.919, 0.614], [0.0, 1.837, 6.14], [0.0, 1.837, 7.982], [1.591, 0.919, 8.596], [1.591, 0.919, 5.526], [-1.591, 4.593, 1.228], [-1.591, 4.593, 3.07], [0.0, 3.674, 3.684], [0.0, 3.674, 0.614], [-1.591, 4.593, 6.14], [-1.591, 4.593, 7.982], [0.0, 3.674, 8.596], [0.0, 3.674, 5.526], [3.182, 1.837, 1.228], [3.182, 1.837, 3.07], [4.773, 0.919, 3.684], [4.773, 0.919, 0.614], [3.182, 1.837, 6.14], [3.182, 1.837, 7.982], [4.773, 0.919, 8.596], [4.773, 0.919, 5.526], [1.591, 4.593, 1.228], [1.591, 4.593, 3.07], [3.182, 3.674, 3.684], [3.182, 3.674, 0.614], [1.591, 4.593, 6.14], [1.591, 4.593, 7.982], [3.182, 3.674, 8.596], [3.182, 3.674, 5.526]]}, "structure_after_relaxing": {"cell_A": [[6.364, 0.0, 0.0], [-3.182, 5.511, 0.0], [0.0, 0.0, 9.831]], "symbols": ["Al", "N", "Al", "N", "Al", "N", "Al", "N", "Al", "N", "Al", "N", "Al", "N", "Al", "N", "Al", "N", "Al", "N", "Al", "N", "Al", "N", "Al", "N", "Al", "N", "Al", "N", "Ga", "N"], "positions_A": [[0.0, 1.837, 1.197], [0.0, 1.837, 3.101], [1.589, 0.92, 3.656], [1.591, 0.918, 0.647], [0.0, 1.837, 6.111], [0.0, 1.837, 8.022], [1.591, 0.919, 8.57], [1.588, 0.92, 5.556], [-1.586, 4.596, 1.208], [-1.588, 4.595, 3.11], [0.0, 3.672, 3.656], [0.0, 3.675, 0.647], [-1.589, 4.594, 6.1], [-1.556, 4.613, 8.0], [-0.0, 3.674, 8.57], [0.0, 3.671, 5.556], [3.182, 1.831, 1.208], [3.182, 1.833, 3.11], [4.775, 0.92, 3.656], [4.773, 0.918, 0.647], [3.182, 1.835, 6.1], [3.182, 1.796, 8.0], [4.773, 0.919, 8.57], [4.776, 0.92, 5.556], [1.586, 4.596, 1.208], [1.588, 4.595, 3.11], [3.182, 3.674, 3.651], [3.182, 3.674, 0.704], [1.589, 4.594, 6.1], [1.556, 4.613, 8.0], [3.182, 3.674, 8.572], [3.182, 3.674, 5.557]]}}, "second_layer": {"material": "In0.0625Ga0.9375N", "cell": "one special quasirandom structure of 32 atoms", "unstrained_a_by_Vegards_law_A": 3.204, "mean_strain_in_plane_percent": -0.69, "strain_along_growth_axis_percent": 0.42, "mean_tensile_stress_in_plane_GPa": -3.1, "mean_bond_lengths_A": {"Ga–N": 1.945, "In–N": 2.089}, "band_gap_eV": {"HSE06": 2.964, "HSE06 with spin–orbit coupling": 2.962}, "HSE06_valleys_above_conduction_edge_eV": {"Γ": [0.0], "U": [2.26, 2.26, 2.26], "K": [3.16], "M": [3.35, 3.35, 3.35]}, "r2SCAN_splitting_of_top_two_valence_bands_by_strain_and_the_cells_low_symmetry_eV": 0.008, "structure_before_relaxing": {"cell_A": [[6.364, 0.0, 0.0], [-3.182, 5.511, 0.0], [0.0, 0.0, 10.471]], "symbols": ["In", "N", "Ga", "N", "Ga", "N", "Ga", "N", "Ga", "N", "Ga", "N", "Ga", "N", "Ga", "N", "Ga", "N", "Ga", "N", "Ga", "N", "Ga", "N", "Ga", "N", "Ga", "N", "Ga", "N", "Ga", "N"], "positions_A": [[0.0, 1.837, 1.309], [0.0, 1.837, 3.272], [1.591, 0.919, 3.927], [1.591, 0.919, 0.654], [0.0, 1.837, 6.544], [0.0, 1.837, 8.508], [1.591, 0.919, 9.162], [1.591, 0.919, 5.89], [-1.591, 4.593, 1.309], [-1.591, 4.593, 3.272], [0.0, 3.674, 3.927], [0.0, 3.674, 0.654], [-1.591, 4.593, 6.544], [-1.591, 4.593, 8.508], [0.0, 3.674, 9.162], [0.0, 3.674, 5.89], [3.182, 1.837, 1.309], [3.182, 1.837, 3.272], [4.773, 0.919, 3.927], [4.773, 0.919, 0.654], [3.182, 1.837, 6.544], [3.182, 1.837, 8.508], [4.773, 0.919, 9.162], [4.773, 0.919, 5.89], [1.591, 4.593, 1.309], [1.591, 4.593, 3.272], [3.182, 3.674, 3.927], [3.182, 3.674, 0.654], [1.591, 4.593, 6.544], [1.591, 4.593, 8.508], [3.182, 3.674, 9.162], [3.182, 3.674, 5.89]]}, "structure_after_relaxing": {"cell_A": [[6.364, 0.0, 0.0], [-3.182, 5.511, 0.0], [0.0, 0.0, 10.472]], "symbols": ["In", "N", "Ga", "N", "Ga", "N", "Ga", "N", "Ga", "N", "Ga", "N", "Ga", "N", "Ga", "N", "Ga", "N", "Ga", "N", "Ga", "N", "Ga", "N", "Ga", "N", "Ga", "N", "Ga", "N", "Ga", "N"], "positions_A": [[0.0, 1.837, 1.336], [-0.0, 1.837, 3.447], [1.608, 0.909, 3.969], [1.684, 0.865, 0.591], [0.0, 1.837, 6.544], [0.0, 1.837, 8.511], [1.604, 0.911, 9.129], [1.599, 0.914, 5.917], [-1.582, 4.598, 1.297], [-1.587, 4.595, 3.269], [-0.0, 3.694, 3.969], [0.0, 3.781, 0.591], [-1.599, 4.588, 6.548], [-1.602, 4.587, 8.492], [-0.0, 3.69, 9.129], [0.0, 3.684, 5.917], [3.182, 1.827, 1.297], [3.182, 1.832, 3.269], [4.756, 0.909, 3.969], [4.68, 0.865, 0.591], [3.182, 1.846, 6.548], [3.182, 1.85, 8.492], [4.76, 0.911, 9.129], [4.765, 0.914, 5.917], [1.582, 4.598, 1.297], [1.587, 4.595, 3.269], [3.182, 3.674, 3.913], [3.182, 3.674, 0.661], [1.599, 4.588, 6.548], [1.602, 4.587, 8.492], [3.182, 3.674, 9.166], [3.182, 3.674, 5.872]]}}, "superlattice_before_relaxing": {"cell_A": [[6.364, 0.0, 0.0], [-3.182, 5.511, 0.0], [0.0, 0.0, 30.454]], "symbols": ["Al", "N", "Al", "N", "Al", "N", "Al", "N", "Al", "N", "Al", "N", "Al", "N", "Al", "N", "Al", "N", "Al", "N", "Al", "N", "Al", "N", "Al", "N", "Al", "N", "Al", "N", "Ga", "N", "Al", "N", "Al", "N", "Al", "N", "Al", "N", "Al", "N", "Al", "N", "Al", "N", "Al", "N", "In", "N", "Ga", "N", "Ga", "N", "Ga", "N", "Ga", "N", "Ga", "N", "Ga", "N", "Ga", "N", "Ga", "N", "Ga", "N", "Ga", "N", "Ga", "N", "Ga", "N", "Ga", "N", "Ga", "N", "Ga", "N", "In", "N", "Ga", "N", "Ga", "N", "Ga", "N", "Ga", "N", "Ga", "N", "Ga", "N", "Ga", "N"], "positions_A": [[0.0, 1.837, 1.197], [0.0, 1.837, 3.101], [1.589, 0.92, 3.656], [1.591, 0.918, 0.647], [0.0, 1.837, 6.111], [0.0, 1.837, 8.022], [1.591, 0.919, 8.57], [1.588, 0.92, 5.556], [-1.586, 4.596, 1.208], [-1.588, 4.595, 3.11], [0.0, 3.672, 3.656], [0.0, 3.675, 0.647], [-1.589, 4.594, 6.1], [-1.556, 4.613, 8.0], [0.0, 3.674, 8.57], [0.0, 3.671, 5.556], [3.182, 1.831, 1.208], [3.182, 1.833, 3.11], [4.775, 0.92, 3.656], [4.773, 0.918, 0.647], [3.182, 1.835, 6.1], [3.182, 1.796, 8.0], [4.773, 0.919, 8.57], [4.776, 0.92, 5.556], [1.586, 4.596, 1.208], [1.588, 4.595, 3.11], [3.182, 3.674, 3.651], [3.182, 3.674, 0.704], [1.589, 4.594, 6.1], [1.556, 4.613, 8.0], [3.182, 3.674, 8.572], [3.182, 3.674, 5.557], [0.0, 1.837, 11.028], [0.0, 1.837, 12.932], [1.589, 0.92, 13.486], [1.591, 0.918, 10.478], [-1.586, 4.596, 11.039], [-1.588, 4.595, 12.941], [0.0, 3.672, 13.486], [0.0, 3.675, 10.478], [3.182, 1.831, 11.039], [3.182, 1.833, 12.941], [4.775, 0.92, 13.486], [4.773, 0.918, 10.478], [1.586, 4.596, 11.039], [1.588, 4.595, 12.941], [3.182, 3.674, 13.481], [3.182, 3.674, 10.535], [0.0, 1.837, 16.081], [0.0, 1.837, 18.193], [1.608, 0.909, 18.715], [1.684, 0.865, 15.336], [0.0, 1.837, 21.289], [0.0, 1.837, 23.257], [1.604, 0.911, 23.874], [1.599, 0.914, 20.662], [-1.582, 4.598, 16.043], [-1.587, 4.595, 18.015], [-0.0, 3.694, 18.715], [0.0, 3.781, 15.336], [-1.599, 4.588, 21.294], [-1.602, 4.587, 23.238], [-0.0, 3.69, 23.874], [0.0, 3.684, 20.662], [3.182, 1.827, 16.043], [3.182, 1.832, 18.015], [4.756, 0.909, 18.715], [4.68, 0.865, 15.336], [3.182, 1.846, 21.294], [3.182, 1.85, 23.238], [4.76, 0.911, 23.874], [4.765, 0.914, 20.662], [1.582, 4.598, 16.043], [1.587, 4.595, 18.015], [3.182, 3.674, 18.659], [3.182, 3.674, 15.407], [1.599, 4.588, 21.294], [1.602, 4.587, 23.238], [3.182, 3.674, 23.912], [3.182, 3.674, 20.618], [0.0, 1.837, 26.554], [0.0, 1.837, 28.665], [1.608, 0.909, 29.187], [1.684, 0.865, 25.809], [-1.582, 4.598, 26.515], [-1.587, 4.595, 28.487], [-0.0, 3.694, 29.187], [0.0, 3.781, 25.809], [3.182, 1.827, 26.515], [3.182, 1.832, 28.487], [4.756, 0.909, 29.187], [4.68, 0.865, 25.809], [1.582, 4.598, 26.515], [1.587, 4.595, 28.487], [3.182, 3.674, 29.131], [3.182, 3.674, 25.879]]}, "superlattice_after_relaxing": {"cell_A": [[6.364, 0.0, 0.0], [-3.182, 5.511, 0.0], [0.0, 0.0, 30.454]], "symbols": ["Al", "N", "Al", "N", "Al", "N", "Al", "N", "Al", "N", "Al", "N", "Al", "N", "Al", "N", "Al", "N", "Al", "N", "Al", "N", "Al", "N", "Al", "N", "Al", "N", "Al", "N", "Ga", "N", "Al", "N", "Al", "N", "Al", "N", "Al", "N", "Al", "N", "Al", "N", "Al", "N", "Al", "N", "In", "N", "Ga", "N", "Ga", "N", "Ga", "N", "Ga", "N", "Ga", "N", "Ga", "N", "Ga", "N", "Ga", "N", "Ga", "N", "Ga", "N", "Ga", "N", "Ga", "N", "Ga", "N", "Ga", "N", "Ga", "N", "In", "N", "Ga", "N", "Ga", "N", "Ga", "N", "Ga", "N", "Ga", "N", "Ga", "N", "Ga", "N"], "positions_A": [[0.0, 1.837, 1.195], [0.0, 1.837, 3.087], [1.588, 0.92, 3.657], [1.602, 0.912, 0.669], [-0.0, 1.837, 6.114], [-0.0, 1.837, 8.01], [1.59, 0.919, 8.576], [1.588, 0.92, 5.544], [-1.594, 4.591, 1.217], [-1.594, 4.591, 3.104], [0.0, 3.671, 3.657], [0.0, 3.687, 0.669], [-1.587, 4.595, 6.106], [-1.554, 4.614, 7.992], [0.0, 3.673, 8.576], [0.0, 3.671, 5.544], [3.182, 1.84, 1.217], [3.182, 1.841, 3.104], [4.776, 0.92, 3.657], [4.762, 0.912, 0.669], [3.182, 1.832, 6.106], [3.182, 1.794, 7.992], [4.774, 0.919, 8.576], [4.776, 0.92, 5.544], [1.594, 4.591, 1.217], [1.594, 4.591, 3.104], [3.182, 3.674, 3.672], [3.182, 3.674, 0.641], [1.587, 4.595, 6.106], [1.554, 4.614, 7.992], [3.182, 3.674, 8.572], [3.182, 3.674, 5.558], [-0.0, 1.837, 11.045], [-0.0, 1.837, 12.945], [1.606, 0.91, 13.484], [1.589, 0.919, 10.47], [-1.589, 4.594, 11.038], [-1.595, 4.59, 12.921], [-0.0, 3.692, 13.484], [-0.0, 3.672, 10.47], [3.182, 1.835, 11.038], [3.182, 1.842, 12.921], [4.758, 0.91, 13.484], [4.775, 0.919, 10.47], [1.589, 4.594, 11.038], [1.595, 4.59, 12.921], [3.182, 3.674, 13.498], [3.182, 3.674, 10.514], [0.0, 1.837, 16.096], [-0.0, 1.837, 18.214], [1.608, 0.909, 18.72], [1.683, 0.865, 15.358], [-0.0, 1.837, 21.286], [-0.0, 1.837, 23.265], [1.605, 0.911, 23.865], [1.599, 0.914, 20.677], [-1.583, 4.597, 16.055], [-1.587, 4.595, 18.037], [-0.0, 3.694, 18.72], [-0.0, 3.781, 15.358], [-1.599, 4.588, 21.292], [-1.602, 4.587, 23.245], [-0.0, 3.69, 23.865], [-0.0, 3.684, 20.677], [3.182, 1.828, 16.055], [3.182, 1.833, 18.037], [4.756, 0.909, 18.72], [4.681, 0.865, 15.358], [3.182, 1.846, 21.292], [3.182, 1.85, 23.245], [4.759, 0.911, 23.865], [4.765, 0.914, 20.677], [1.583, 4.597, 16.055], [1.587, 4.595, 18.037], [3.182, 3.674, 18.666], [3.182, 3.674, 15.414], [1.599, 4.588, 21.292], [1.602, 4.587, 23.245], [3.182, 3.674, 23.901], [3.182, 3.674, 20.633], [0.0, 1.837, 26.534], [0.0, 1.837, 28.657], [1.61, 0.908, 29.163], [1.685, 0.864, 25.809], [-1.583, 4.598, 26.499], [-1.589, 4.594, 28.479], [0.0, 3.696, 29.164], [-0.0, 3.783, 25.809], [3.182, 1.828, 26.499], [3.182, 1.834, 28.479], [4.754, 0.908, 29.163], [4.679, 0.864, 25.809], [1.583, 4.598, 26.499], [1.589, 4.594, 28.479], [3.182, 3.674, 29.115], [3.182, 3.674, 25.878]]}, "run_times": ["r²SCAN+rVV10 relaxation of a strained layer in VASP, 2 runs (32 atoms): 912 to 2,400 s each on 16 vCPUs (AMD EPYC, Intel Xeon).", "r²SCAN and HSE06 levels of a strained layer in VASP, 2 runs (32 atoms): 919 to 2,507 s each on 16 vCPUs (AMD EPYC, Intel Xeon).", "r²SCAN levels of a strained layer, without and with spin–orbit coupling, in VASP, 2 runs (32 atoms): 370 to 1,528 s each on 16 vCPUs (Intel Xeon).", "r²SCAN relaxation of the superlattice in VASP, 2 runs (96 atoms): 1,823 to 2,127 s each on 60 vCPUs (Intel Xeon)."]}